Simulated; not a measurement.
{"formula": "Y2FeIrAl4", "space_group": "Amm2", "property": "Mössbauer parameters", "of": {"nucleus": "193Ir"}, "method": {"name": "r²SCAN", "program": "dft", "known_error": "These runs use the DFT code's usual PAW data, as the ground state did."}, "notes": ["The hyperfine field rests on the calculated magnetic order, leaves out its orbital and dipolar parts, which can be as large, and isn't given as a value. It has hardly been tested at this nucleus, and may be several times off.", "Spin–orbit coupling is left out, which can move the gradients at and beside Ir. In our tests it moved some heavy elements' by next to nothing, and Bi's in Bi₂Se₃ by over half.", "The gradients are those of the magnetic state, whose order, uneven filling of the orbitals or slight distortion can give a site a gradient or an asymmetry that the structure's symmetry forbids.", "The remaining notes are on the crystal's structure and ground state.", "r²SCAN puts the magnetic metals Cr, Fe and Co too low in energy beside many of their compounds, so one that has been made can seem unstable, most of all where that element is among its competing phases.", "A non-collinear magnetic order, of which none was calculated, may be lower.", "r²SCAN can give a metal moments that are too large, or that the real one lacks, and can choose the wrong order."], "values": {"sites": {"Ir": {"isomer_shift_mm_per_s": 1.14, "quadrupole_splitting_mm_per_s": 0.88, "Vzz_1e21_V_per_m2": 5.49, "asymmetry": 0.49, "Vzz_axis": "along a", "contact_hyperfine_field_T": null}}}, "structure": {"cell": {"a": 7.033, "b": 4.118, "c": 10.345}, "sites": [["Y", "2a", 0, 0, 0], ["Y", "2b", 0.5, 0, 0.1323], ["Fe", "2a", 0, 0, 0.2774], ["Ir", "2b", 0.5, 0, 0.8534], ["Al", "4c", 0.1933, 0, 0.7201], ["Al", "4c", 0.3039, 0, 0.4119]], "relaxed_in": "r²SCAN", "starting_structure": "a calculated one from the Open Quantum Materials Database"}, "ground_state": {"method": "r²SCAN", "program": "dft", "energy_above_hull_meV_per_atom": 87, "magnetic_order": "antiferromagnetic"}, "notes_on_the_results": {"notes": ["The parameters are for atoms at rest. Velocities are for the γ ray of 73 keV. The splitting has the sign of eQVzz, for the ground level's tabulated quadrupole moment Q of +751 mb (Stone, IAEA, INDC(NDS)-0833, 2021).", "At Ir, a coarser mesh of k-points changes the quadrupole splitting by 0.08 mm/s.", "At Ir the calculation gives a contact hyperfine field of zero.", "By Löwdin's projections in the DFT code, Ir's d orbitals hold 8.20 electrons, and dxy + dx²−y² − (dxz + dyz)/2 − dz² is +0.05, with z along the axis of Vzz. These counts move charge from anions to cations, so they compare only between sites with like neighbours, and to about 0.03 electron. A positive imbalance makes Vzz more positive, but uneven p orbitals, which aren't counted, often outweigh it.", "The isomer shift is against Ir metal, from the density at the nucleus by a straight line that is fitted to the measured shifts of 7 sites. So few sites make the known error itself unsure, and five of them are complex ions, which we calculated in salts of our own choice."]}, "run_times": {"this_property": ["r²SCAN single point with electric field gradients (16 atoms, 648 k-points, spin-polarised): 2.4 min on 16 vCPUs (Intel Xeon).", "r²SCAN single point with electric field gradients on a coarser k-mesh as a check (16 atoms, 288 k-points, spin-polarised): 12 min on 4 vCPUs (Intel Xeon).", "r²SCAN single point (16 atoms, 288 k-points, spin-polarised): 33 s on 16 vCPUs (AMD EPYC).", "Together these used 95 vCPU-minutes."]}}